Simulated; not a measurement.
{"material": "amorphous P₀.₇La₀.₃O₂.₂ on 4H-SiC", "family": "amorphous insulators on GaN and silicon carbide", "design": {"channel": "4H-SiC", "host": "P", "guest": "La", "share": 0.3, "nitrogen": 0}, "what": "one periodic stack of amorphous P₀.₇La₀.₃O₂.₂ and 4H-SiC(0001), with two interfaces", "formula": "La9C120H24O78P21Si120", "method": "Quenched from the melt with the learned potential PET-MAD, and partly relaxed in r²SCAN with the channel's inner planes held. The barriers use this stack's line-up, HSE06 edges for the channel, and dielectric-dependent PBE0 edges for the vibrating glass. The channel is two mirrored halves, whose backs are capped with hydrogen and face each other across a gap.", "check_against_measurements": {"summary": "Barriers for holes were compared with 18 photoemission values from three groups, mostly of simple oxides on GaN. A change of insulator within one group's values was 0.63 eV off, against 1.03 eV for predicting no change, but among the metal oxides alone it was hardly better than predicting no change. Barriers for electrons failed the same check (1.6 eV off, no better than no change), and oxynitrides, the interface's own dipole and the other properties are unchecked.", "properties": {"barrier for holes": {"bar": "missed, with an error in a change of 0.63 eV, where 0.5 was allowed and predicting no change gives 1.03", "least_change_taken_as_resolved": "0.65 eV"}}, "failed": {"barrier for electrons": "an error in a change of 1.63 eV, against a bar of 0.50 and 1.60 for predicting no change"}}, "known_limit": "Against 12 measured cases on GaN and SiC, ten of this method's conduction edges were within about 0.8 eV, as often high as low. MgO's was about 3 eV too low, and that of an oxide of Al and Ti 1.5 eV too high. So a change in the barrier for electrons between insulators was no better than predicting none.", "caveats": ["By our own rule, a cell is partly crystallised if its cations' strongest Bragg peak is over half a perfect crystal's. Glassy ones have 0.15 to 0.4 of it, and some lie between.", "The hybrid's gaps of these glasses can miss those of real films by about 2 eV either way. Silica's is 9.9 eV against a measured 8.9 (Afanas'ev and Stesmans, 2000), and MgO's barriers on GaN are 2.3 eV for holes and 0.1 for electrons, against a measured 1.2 and 2.8 (Supardan and colleagues, 2019)."], "quench_ps": 13.8, "partly_crystallised": false, "strongest_bragg_peak_of_the_cations": 0.259, "barriers_ev": {"electrons": 3.441, "holes": 2.17}, "r2scan_gap_at_one_k_point_ev": 2.165, "largest_force_left_ev_angstrom": 0.377, "structure_from_learned_potential": {"lattice_angstrom": [[9.228, 5.328, 0.0], [-9.228, 5.328, 0.0], [0.0, 0.0, 46.774]], "sites_fractional": [["Si", 0.9815, 0.4884, 0.588], ["Si", 0.1692, 0.837, 0.5856], ["Si", 0.9973, 0.0014, 0.5851], ["Si", 0.1735, 0.3488, 0.5883], ["Si", 0.3341, 0.6673, 0.5846], ["Si", 0.335, 0.1658, 0.5847], ["Si", 0.5019, 0.503, 0.5854], ["Si", 0.6674, 0.8333, 0.5829], ["Si", 0.4988, 0.0013, 0.5826], ["Si", 0.6637, 0.3384, 0.5845], ["Si", 0.83, 0.6714, 0.587], ["Si", 0.8325, 0.1609, 0.5852], ["C", 0.159, 0.6617, 0.5752], ["C", 0.332, 0.9998, 0.5703], ["C", 0.1677, 0.173, 0.5753], ["C", 0.3348, 0.503, 0.5716], ["C", 0.4997, 0.8346, 0.5717], ["C", 0.4971, 0.3328, 0.5718], ["C", 0.6661, 0.6682, 0.571], ["C", 0.8333, 0.9998, 0.5703], ["C", 0.669, 0.17, 0.573], ["C", 0.8302, 0.5035, 0.5722], ["C", 0.0023, 0.8367, 0.5733], ["C", 0.9989, 0.3323, 0.5742], ["Si", 0.1641, 0.665, 0.5328], ["Si", 0.3327, 0.9999, 0.5309], ["Si", 0.167, 0.1685, 0.5328], ["Si", 0.3334, 0.5001, 0.5318], ["Si", 0.4998, 0.8329, 0.5313], ["Si", 0.4996, 0.3333, 0.5316], ["Si", 0.6667, 0.6667, 0.5315], ["Si", 0.8335, 0.9999, 0.5309], ["Si", 0.6676, 0.1676, 0.5319], ["Si", 0.8332, 0.5011, 0.532], ["Si", 0.0002, 0.8338, 0.5323], ["Si", 0.0002, 0.3335, 0.5327], ["C", 0.1667, 0.5, 0.5187], ["C", 0.3333, 0.8333, 0.5187], ["C", 0.1667, 1.0, 0.5187], ["C", 0.3333, 0.3333, 0.5187], ["C", 0.5, 0.6667, 0.5187], ["C", 0.5, 0.1667, 0.5187], ["C", 0.6667, 0.5, 0.5187], ["C", 0.8333, 0.8333, 0.5187], ["C", 0.6667, 1.0, 0.5187], ["C", 0.8333, 0.3333, 0.5187], ["C", 0.0, 0.6667, 0.5187], ["C", 0.0, 0.1667, 0.5187], ["Si", 0.1667, 0.5, 0.4782], ["Si", 0.3333, 0.8333, 0.4782], ["Si", 0.1667, 1.0, 0.4782], ["Si", 0.3333, 0.3333, 0.4782], ["Si", 0.5, 0.6667, 0.4782], ["Si", 0.5, 0.1667, 0.4782], ["Si", 0.6667, 0.5, 0.4782], ["Si", 0.8333, 0.8333, 0.4782], ["Si", 0.6667, 1.0, 0.4782], ["Si", 0.8333, 0.3333, 0.4782], ["Si", 0.0, 0.6667, 0.4782], ["Si", 0.0, 0.1667, 0.4782], ["C", 0.1667, 0.6667, 0.4647], ["C", 0.3333, 0.0, 0.4647], ["C", 0.1667, 0.1667, 0.4647], ["C", 0.3333, 0.5, 0.4647], ["C", 0.5, 0.8333, 0.4647], ["C", 0.5, 0.3333, 0.4647], ["C", 0.6667, 0.6667, 0.4647], ["C", 0.8333, 0.0, 0.4647], ["C", 0.6667, 0.1667, 0.4647], ["C", 0.8333, 0.5, 0.4647], ["C", 0.0, 0.8333, 0.4647], ["C", 0.0, 0.3333, 0.4647], ["Si", 0.1667, 0.6667, 0.4244], ["Si", 0.3333, 0.0, 0.4244], ["Si", 0.1667, 0.1667, 0.4244], ["Si", 0.3333, 0.5, 0.4244], ["Si", 0.5, 0.8333, 0.4244], ["Si", 0.5, 0.3333, 0.4244], ["Si", 0.6667, 0.6667, 0.4244], ["Si", 0.8333, 0.0, 0.4244], ["Si", 0.6667, 0.1667, 0.4244], ["Si", 0.8333, 0.5, 0.4244], ["Si", 0.0, 0.8333, 0.4244], ["Si", 0.0, 0.3333, 0.4244], ["C", 1.0, 0.5, 0.4111], ["C", 0.1667, 0.8333, 0.4111], ["C", 0.0, 0.0, 0.4111], ["C", 0.1667, 0.3333, 0.4111], ["C", 0.3333, 0.6667, 0.4111], ["C", 0.3333, 0.1667, 0.4111], ["C", 0.5, 0.5, 0.4111], ["C", 0.6667, 0.8333, 0.4111], ["C", 0.5, 1.0, 0.4111], ["C", 0.6667, 0.3333, 0.4111], ["C", 0.8333, 0.6667, 0.4111], ["C", 0.8333, 0.1667, 0.4111], ["Si", 1.0, 0.5, 0.3706], ["Si", 0.1667, 0.8333, 0.3706], ["Si", 0.0, 0.0, 0.3706], ["Si", 0.1667, 0.3333, 0.3706], ["Si", 0.3333, 0.6667, 0.3706], ["Si", 0.3333, 0.1667, 0.3706], ["Si", 0.5, 0.5, 0.3706], ["Si", 0.6667, 0.8333, 0.3706], ["Si", 0.5, 1.0, 0.3706], ["Si", 0.6667, 0.3333, 0.3706], ["Si", 0.8333, 0.6667, 0.3706], ["Si", 0.8333, 0.1667, 0.3706], ["C", 0.1667, 0.6667, 0.3571], ["C", 0.3333, 0.0, 0.3571], ["C", 0.1667, 0.1667, 0.3571], ["C", 0.3333, 0.5, 0.3571], ["C", 0.5, 0.8333, 0.3571], ["C", 0.5, 0.3333, 0.3571], ["C", 0.6667, 0.6667, 0.3571], ["C", 0.8333, 0.0, 0.3571], ["C", 0.6667, 0.1667, 0.3571], ["C", 0.8333, 0.5, 0.3571], ["C", 0.0, 0.8333, 0.3571], ["C", 0.0, 0.3333, 0.3571], ["H", 0.1667, 0.6667, 0.3342], ["H", 0.3333, 0.0, 0.3342], ["H", 0.1667, 0.1667, 0.3342], ["H", 0.3333, 0.5, 0.3342], ["H", 0.5, 0.8333, 0.3342], ["H", 0.5, 0.3333, 0.3342], ["H", 0.6667, 0.6667, 0.3342], ["H", 0.8333, 0.0, 0.3342], ["H", 0.6667, 0.1667, 0.3342], ["H", 0.8333, 0.5, 0.3342], ["H", 0.0, 0.8333, 0.3342], ["H", 0.0, 0.3333, 0.3342], ["Si", 0.0007, 0.5007, 0.0029], ["Si", 0.1703, 0.8346, 0.0013], ["Si", 0.9999, 0.9984, 0.0006], ["Si", 0.1633, 0.3355, 0.0007], ["Si", 0.3468, 0.662, 0.9952], ["Si", 0.3339, 0.1694, 0.0012], ["Si", 0.5078, 0.5198, 0.995], ["Si", 0.6488, 0.8225, 0.9948], ["Si", 0.505, 0.0053, 0.0011], ["Si", 0.668, 0.3349, 0.0028], ["Si", 0.834, 0.6633, 0.0011], ["Si", 0.8333, 0.1674, 0.0024], ["C", 0.1718, 0.6681, 0.0123], ["C", 0.3363, 0.0033, 0.0134], ["C", 0.1649, 0.1678, 0.0129], ["C", 0.331, 0.4947, 0.0125], ["C", 0.4979, 0.8379, 0.0125], ["C", 0.5001, 0.338, 0.0121], ["C", 0.674, 0.671, 0.0125], ["C", 0.8308, 0.9965, 0.0116], ["C", 0.668, 0.1691, 0.0149], ["C", 0.8351, 0.5005, 0.0151], ["C", 0.0012, 0.8321, 0.0131], ["C", 0.9988, 0.3328, 0.0147], ["Si", 0.1688, 0.6675, 0.0533], ["Si", 0.3344, 0.0004, 0.0542], ["Si", 0.1664, 0.1676, 0.054], ["Si", 0.3337, 0.4997, 0.0531], ["Si", 0.4994, 0.8332, 0.0531], ["Si", 0.4994, 0.3349, 0.0532], ["Si", 0.6672, 0.6676, 0.0531], ["Si", 0.8322, 0.998, 0.053], ["Si", 0.6665, 0.1668, 0.0548], ["Si", 0.8336, 0.5004, 0.0549], ["Si", 0.9995, 0.8326, 0.054], ["Si", 0.0001, 0.3331, 0.0548], ["C", 0.1667, 0.5, 0.0672], ["C", 0.3333, 0.8333, 0.0672], ["C", 0.1667, 1.0, 0.0672], ["C", 0.3333, 0.3333, 0.0672], ["C", 0.5, 0.6667, 0.0672], ["C", 0.5, 0.1667, 0.0672], ["C", 0.6667, 0.5, 0.0672], ["C", 0.8333, 0.8333, 0.0672], ["C", 0.6667, 1.0, 0.0672], ["C", 0.8333, 0.3333, 0.0672], ["C", 0.0, 0.6667, 0.0672], ["C", 0.0, 0.1667, 0.0672], ["Si", 0.1667, 0.5, 0.1077], ["Si", 0.3333, 0.8333, 0.1077], ["Si", 0.1667, 1.0, 0.1077], ["Si", 0.3333, 0.3333, 0.1077], ["Si", 0.5, 0.6667, 0.1077], ["Si", 0.5, 0.1667, 0.1077], ["Si", 0.6667, 0.5, 0.1077], ["Si", 0.8333, 0.8333, 0.1077], ["Si", 0.6667, 1.0, 0.1077], ["Si", 0.8333, 0.3333, 0.1077], ["Si", 0.0, 0.6667, 0.1077], ["Si", 0.0, 0.1667, 0.1077], ["C", 0.1667, 0.6667, 0.1211], ["C", 0.3333, 0.0, 0.1211], ["C", 0.1667, 0.1667, 0.1211], ["C", 0.3333, 0.5, 0.1211], ["C", 0.5, 0.8333, 0.1211], ["C", 0.5, 0.3333, 0.1211], ["C", 0.6667, 0.6667, 0.1211], ["C", 0.8333, 0.0, 0.1211], ["C", 0.6667, 0.1667, 0.1211], ["C", 0.8333, 0.5, 0.1211], ["C", 0.0, 0.8333, 0.1211], ["C", 0.0, 0.3333, 0.1211], ["Si", 0.1667, 0.6667, 0.1615], ["Si", 0.3333, 0.0, 0.1615], ["Si", 0.1667, 0.1667, 0.1615], ["Si", 0.3333, 0.5, 0.1615], ["Si", 0.5, 0.8333, 0.1615], ["Si", 0.5, 0.3333, 0.1615], ["Si", 0.6667, 0.6667, 0.1615], ["Si", 0.8333, 0.0, 0.1615], ["Si", 0.6667, 0.1667, 0.1615], ["Si", 0.8333, 0.5, 0.1615], ["Si", 0.0, 0.8333, 0.1615], ["Si", 0.0, 0.3333, 0.1615], ["C", 1.0, 0.5, 0.1748], ["C", 0.1667, 0.8333, 0.1748], ["C", 0.0, 0.0, 0.1748], ["C", 0.1667, 0.3333, 0.1748], ["C", 0.3333, 0.6667, 0.1748], ["C", 0.3333, 0.1667, 0.1748], ["C", 0.5, 0.5, 0.1748], ["C", 0.6667, 0.8333, 0.1748], ["C", 0.5, 1.0, 0.1748], ["C", 0.6667, 0.3333, 0.1748], ["C", 0.8333, 0.6667, 0.1748], ["C", 0.8333, 0.1667, 0.1748], ["Si", 1.0, 0.5, 0.2153], ["Si", 0.1667, 0.8333, 0.2153], ["Si", 0.0, 0.0, 0.2153], ["Si", 0.1667, 0.3333, 0.2153], ["Si", 0.3333, 0.6667, 0.2153], ["Si", 0.3333, 0.1667, 0.2153], ["Si", 0.5, 0.5, 0.2153], ["Si", 0.6667, 0.8333, 0.2153], ["Si", 0.5, 1.0, 0.2153], ["Si", 0.6667, 0.3333, 0.2153], ["Si", 0.8333, 0.6667, 0.2153], ["Si", 0.8333, 0.1667, 0.2153], ["C", 0.1667, 0.6667, 0.2288], ["C", 0.3333, 0.0, 0.2288], ["C", 0.1667, 0.1667, 0.2288], ["C", 0.3333, 0.5, 0.2288], ["C", 0.5, 0.8333, 0.2288], ["C", 0.5, 0.3333, 0.2288], ["C", 0.6667, 0.6667, 0.2288], ["C", 0.8333, 0.0, 0.2288], ["C", 0.6667, 0.1667, 0.2288], ["C", 0.8333, 0.5, 0.2288], ["C", 0.0, 0.8333, 0.2288], ["C", 0.0, 0.3333, 0.2288], ["H", 0.1667, 0.6667, 0.2517], ["H", 0.3333, 0.0, 0.2517], ["H", 0.1667, 0.1667, 0.2517], ["H", 0.3333, 0.5, 0.2517], ["H", 0.5, 0.8333, 0.2517], ["H", 0.5, 0.3333, 0.2517], ["H", 0.6667, 0.6667, 0.2517], ["H", 0.8333, 0.0, 0.2517], ["H", 0.6667, 0.1667, 0.2517], ["H", 0.8333, 0.5, 0.2517], ["H", 0.0, 0.8333, 0.2517], ["H", 0.0, 0.3333, 0.2517], ["O", 0.6875, 0.3498, 0.9674], ["O", 0.3839, 0.556, 0.6622], ["O", 0.5012, 0.6675, 0.9769], ["O", 0.8484, 0.1435, 0.8404], ["O", 0.6653, 0.7031, 0.7098], ["O", 0.3922, 0.0618, 0.844], ["O", 0.5382, 0.0246, 0.9653], ["P", 0.83, 0.7757, 0.8698], ["La", 0.0322, 0.6031, 0.6957], ["O", 0.6601, 0.3519, 0.6196], ["P", 0.9953, 0.2593, 0.8522], ["O", 0.25, 0.0802, 0.7001], ["P", 0.4003, 0.0038, 0.8117], ["O", 0.0327, 0.9989, 0.9649], ["O", 0.3286, 0.7829, 0.7563], ["O", 0.4489, 0.3138, 0.8324], ["O", 0.8086, 0.9555, 0.6642], ["O", 0.9493, 0.5574, 0.7482], ["O", 0.3785, 0.0142, 0.6632], ["O", 0.823, 0.6814, 0.6206], ["O", 0.9967, 0.2146, 0.8844], ["P", 0.0817, 0.3558, 0.716], ["O", 0.9955, 0.3568, 0.7869], ["P", 0.9095, 0.2371, 0.7662], ["O", 0.3067, 0.1393, 0.9655], ["O", 0.9973, 0.4848, 0.9675], ["O", 0.4955, 0.797, 0.7157], ["O", 0.1786, 0.0024, 0.9217], ["P", 0.4546, 0.5942, 0.7863], ["O", 0.3759, 0.0992, 0.7907], ["P", 0.8251, 0.9871, 0.6337], ["O", 0.0192, 0.8312, 0.7025], ["O", 0.3647, 0.2983, 0.7408], ["O", 0.6876, 0.9062, 0.9602], ["O", 0.8018, 0.622, 0.8663], ["O", 0.9203, 0.4322, 0.622], ["O", 0.2649, 0.624, 0.9611], ["P", 0.683, 0.0439, 0.9512], ["O", 0.3475, 0.6703, 0.6194], ["La", 0.2574, 0.2253, 0.7896], ["La", 0.146, 0.6242, 0.7869], ["O", 0.2065, 0.8693, 0.6212], ["O", 0.6884, 0.8531, 0.6184], ["O", 0.993, 0.4026, 0.8542], ["O", 0.4788, 0.0114, 0.7274], ["O", 0.0868, 0.4617, 0.9209], ["O", 0.172, 0.8636, 0.9655], ["O", 0.0191, 0.2407, 0.7416], ["O", 0.8187, 0.629, 0.9654], ["O", 0.1213, 0.2526, 0.8374], ["O", 0.48, 0.9994, 0.6176], ["P", 0.7825, 0.3832, 0.6425], ["O", 0.2, 0.3186, 0.7034], ["O", 0.2828, 0.8471, 0.8123], ["O", 0.7319, 0.4171, 0.7798], ["P", 0.2687, 0.545, 0.6426], ["O", 0.0802, 0.9786, 0.8018], ["La", 0.535, 0.1993, 0.6976], ["P", 0.1271, 0.4832, 0.9516], ["O", 0.1508, 0.5071, 0.7277], ["O", 0.3774, 0.2106, 0.8823], ["O", 0.97, 0.8712, 0.8468], ["O", 0.5131, 0.4917, 0.7898], ["O", 0.5507, 0.479, 0.9605], ["O", 0.2647, 0.7956, 0.7049], ["O", 0.8308, 0.0844, 0.776], ["P", 0.4674, 0.2245, 0.8564], ["O", 0.0937, 0.0079, 0.7452], ["O", 0.982, 0.6997, 0.8095], ["O", 0.9039, 0.8606, 0.8962], ["O", 0.3443, 0.1393, 0.6199], ["O", 0.1915, 0.3981, 0.6229], ["P", 0.966, 0.8337, 0.8126], ["O", 0.457, 0.3768, 0.6902], ["O", 0.9672, 0.9986, 0.6203], ["O", 0.5517, 0.0286, 0.8087], ["La", 0.7002, 0.9332, 0.8167], ["O", 0.8258, 0.1243, 0.6206], ["P", 0.5403, 0.6873, 0.7263], ["O", 0.631, 0.289, 0.8611], ["La", 0.1187, 0.0827, 0.8803], ["O", 0.6948, 0.0879, 0.9207], ["O", 0.8073, 0.2767, 0.7484], ["La", 0.6954, 0.507, 0.8217], ["O", 0.5537, 0.7019, 0.7594], ["P", 0.1213, 0.9728, 0.7162], ["P", 0.1719, 0.0002, 0.9531], ["O", 0.295, 0.5043, 0.7789], ["O", 0.1456, 0.3552, 0.9648], ["P", 0.7971, 0.4253, 0.751], ["O", 0.8078, 0.5079, 0.6622], ["O", 0.7239, 0.4696, 0.9211], ["O", 0.8179, 0.1722, 0.9668], ["O", 0.8098, 0.7825, 0.8033], ["La", 0.8356, 0.3358, 0.8959], ["P", 0.3505, 0.0046, 0.6325], ["P", 0.3821, 0.8484, 0.7273], ["O", 0.7238, 0.246, 0.6594], ["La", 0.6471, 0.6267, 0.657], ["O", 0.4044, 0.5353, 0.7217], ["P", 0.6933, 0.4837, 0.9516], ["P", 0.3613, 0.374, 0.7142], ["O", 0.709, 0.4107, 0.7245], ["O", 0.9726, 0.3317, 0.6937], ["O", 0.1534, 0.5669, 0.656], ["O", 0.7073, 0.7929, 0.8581], ["O", 0.5086, 0.5052, 0.619], ["O", 0.4842, 0.7014, 0.8096]]}, "structure_after_r2scan": {"lattice_angstrom": [[9.228, 5.328, 0.0], [-9.228, 5.328, 0.0], [0.0, 0.0, 46.774]], "sites_fractional": [["Si", 0.9819, 0.4881, 0.588], ["Si", 0.1688, 0.8355, 0.5858], ["Si", 0.9969, 0.0003, 0.5856], ["Si", 0.173, 0.3468, 0.5887], ["Si", 0.3327, 0.6654, 0.5856], ["Si", 0.3352, 0.1643, 0.5857], ["Si", 0.5018, 0.5021, 0.5858], ["Si", 0.6674, 0.8325, 0.5833], ["Si", 0.4991, 0.9999, 0.5828], ["Si", 0.664, 0.337, 0.585], ["Si", 0.8304, 0.6701, 0.5872], ["Si", 0.8325, 0.1604, 0.5853], ["C", 0.1591, 0.6611, 0.5752], ["C", 0.3321, 0.9991, 0.5705], ["C", 0.168, 0.1716, 0.5758], ["C", 0.3344, 0.5021, 0.5719], ["C", 0.4989, 0.8326, 0.5721], ["C", 0.497, 0.3314, 0.5723], ["C", 0.6661, 0.6674, 0.5712], ["C", 0.8333, 0.9991, 0.5704], ["C", 0.6686, 0.1688, 0.573], ["C", 0.8299, 0.502, 0.5723], ["C", 0.0023, 0.8361, 0.5734], ["C", 0.9991, 0.3317, 0.5742], ["Si", 0.164, 0.6647, 0.533], ["Si", 0.3327, 0.9999, 0.5311], ["Si", 0.1672, 0.1683, 0.5331], ["Si", 0.3334, 0.5, 0.5321], ["Si", 0.4995, 0.8322, 0.5316], ["Si", 0.4994, 0.3329, 0.532], ["Si", 0.6666, 0.6665, 0.5317], ["Si", 0.8335, 0.9997, 0.5311], ["Si", 0.6676, 0.1675, 0.532], ["Si", 0.833, 0.5008, 0.5322], ["Si", 0.0003, 0.8336, 0.5325], ["Si", 0.0003, 0.3333, 0.5328], ["C", 0.1667, 0.5, 0.5187], ["C", 0.3333, 0.8333, 0.5187], ["C", 0.1667, 1.0, 0.5187], ["C", 0.3333, 0.3333, 0.5187], ["C", 0.5, 0.6667, 0.5187], ["C", 0.5, 0.1667, 0.5187], ["C", 0.6667, 0.5, 0.5187], ["C", 0.8333, 0.8333, 0.5187], ["C", 0.6667, 1.0, 0.5187], ["C", 0.8333, 0.3333, 0.5187], ["C", 0.0, 0.6667, 0.5187], ["C", 0.0, 0.1667, 0.5187], ["Si", 0.1667, 0.5, 0.4782], ["Si", 0.3333, 0.8333, 0.4782], ["Si", 0.1667, 1.0, 0.4782], ["Si", 0.3333, 0.3333, 0.4782], ["Si", 0.5, 0.6667, 0.4782], ["Si", 0.5, 0.1667, 0.4782], ["Si", 0.6667, 0.5, 0.4782], ["Si", 0.8333, 0.8333, 0.4782], ["Si", 0.6667, 1.0, 0.4782], ["Si", 0.8333, 0.3333, 0.4782], ["Si", 0.0, 0.6667, 0.4782], ["Si", 0.0, 0.1667, 0.4782], ["C", 0.1667, 0.6667, 0.4647], ["C", 0.3333, 0.0, 0.4647], ["C", 0.1667, 0.1667, 0.4647], ["C", 0.3333, 0.5, 0.4647], ["C", 0.5, 0.8333, 0.4647], ["C", 0.5, 0.3333, 0.4647], ["C", 0.6667, 0.6667, 0.4647], ["C", 0.8333, 0.0, 0.4647], ["C", 0.6667, 0.1667, 0.4647], ["C", 0.8333, 0.5, 0.4647], ["C", 0.0, 0.8333, 0.4647], ["C", 0.0, 0.3333, 0.4647], ["Si", 0.1667, 0.6667, 0.4244], ["Si", 0.3333, 0.0, 0.4244], ["Si", 0.1667, 0.1667, 0.4244], ["Si", 0.3333, 0.5, 0.4244], ["Si", 0.5, 0.8333, 0.4244], ["Si", 0.5, 0.3333, 0.4244], ["Si", 0.6667, 0.6667, 0.4244], ["Si", 0.8333, 0.0, 0.4244], ["Si", 0.6667, 0.1667, 0.4244], ["Si", 0.8333, 0.5, 0.4244], ["Si", 0.0, 0.8333, 0.4244], ["Si", 0.0, 0.3333, 0.4244], ["C", 1.0, 0.5, 0.4111], ["C", 0.1667, 0.8333, 0.4111], ["C", 0.0, 0.0, 0.4111], ["C", 0.1667, 0.3333, 0.4111], ["C", 0.3333, 0.6667, 0.4111], ["C", 0.3333, 0.1667, 0.4111], ["C", 0.5, 0.5, 0.4111], ["C", 0.6667, 0.8333, 0.4111], ["C", 0.5, 1.0, 0.4111], ["C", 0.6667, 0.3333, 0.4111], ["C", 0.8333, 0.6667, 0.4111], ["C", 0.8333, 0.1667, 0.4111], ["Si", 1.0, 0.5, 0.3706], ["Si", 0.1667, 0.8333, 0.3706], ["Si", 0.0, 0.0, 0.3706], ["Si", 0.1667, 0.3333, 0.3706], ["Si", 0.3333, 0.6667, 0.3706], ["Si", 0.3333, 0.1667, 0.3706], ["Si", 0.5, 0.5, 0.3706], ["Si", 0.6667, 0.8333, 0.3706], ["Si", 0.5, 1.0, 0.3706], ["Si", 0.6667, 0.3333, 0.3706], ["Si", 0.8333, 0.6667, 0.3706], ["Si", 0.8333, 0.1667, 0.3706], ["C", 0.1667, 0.6667, 0.3571], ["C", 0.3333, 0.0, 0.3571], ["C", 0.1667, 0.1667, 0.3571], ["C", 0.3333, 0.5, 0.3571], ["C", 0.5, 0.8333, 0.3571], ["C", 0.5, 0.3333, 0.3571], ["C", 0.6667, 0.6667, 0.3571], ["C", 0.8333, 0.0, 0.3571], ["C", 0.6667, 0.1667, 0.3571], ["C", 0.8333, 0.5, 0.3571], ["C", 0.0, 0.8333, 0.3571], ["C", 0.0, 0.3333, 0.3571], ["H", 0.1667, 0.6667, 0.3342], ["H", 0.3333, 0.0, 0.3342], ["H", 0.1667, 0.1667, 0.3342], ["H", 0.3333, 0.5, 0.3342], ["H", 0.5, 0.8333, 0.3342], ["H", 0.5, 0.3333, 0.3342], ["H", 0.6667, 0.6667, 0.3342], ["H", 0.8333, 0.0, 0.3342], ["H", 0.6667, 0.1667, 0.3342], ["H", 0.8333, 0.5, 0.3342], ["H", 0.0, 0.8333, 0.3342], ["H", 0.0, 0.3333, 0.3342], ["Si", 0.9997, 0.501, 0.003], ["Si", 0.1692, 0.8344, 0.0014], ["Si", 0.9995, 0.9989, 0.0007], ["Si", 0.1625, 0.3359, 0.0007], ["Si", 0.3465, 0.6627, 0.9954], ["Si", 0.3335, 0.1695, 0.0014], ["Si", 0.5066, 0.5203, 0.9953], ["Si", 0.6479, 0.8233, 0.9948], ["Si", 0.5041, 0.0058, 0.0013], ["Si", 0.6672, 0.3344, 0.003], ["Si", 0.8329, 0.6631, 0.0014], ["Si", 0.833, 0.1681, 0.0024], ["C", 0.1708, 0.6686, 0.0125], ["C", 0.3355, 0.0032, 0.0137], ["C", 0.1647, 0.1686, 0.0131], ["C", 0.3301, 0.4945, 0.0128], ["C", 0.4971, 0.8386, 0.0129], ["C", 0.4994, 0.3374, 0.0124], ["C", 0.6736, 0.6717, 0.0129], ["C", 0.8311, 0.9972, 0.0117], ["C", 0.6677, 0.1694, 0.0151], ["C", 0.8344, 0.5002, 0.0152], ["C", 0.0002, 0.832, 0.0133], ["C", 0.9982, 0.3332, 0.0149], ["Si", 0.1685, 0.6676, 0.0532], ["Si", 0.3345, 0.0002, 0.054], ["Si", 0.1664, 0.168, 0.0538], ["Si", 0.3336, 0.4995, 0.053], ["Si", 0.4991, 0.8332, 0.053], ["Si", 0.4992, 0.3344, 0.0531], ["Si", 0.6671, 0.6678, 0.053], ["Si", 0.8324, 0.9981, 0.0528], ["Si", 0.6664, 0.1668, 0.0547], ["Si", 0.8335, 0.5003, 0.0548], ["Si", 0.9989, 0.8323, 0.0539], ["Si", 0.9999, 0.333, 0.0546], ["C", 0.1667, 0.5, 0.0672], ["C", 0.3333, 0.8333, 0.0672], ["C", 0.1667, 1.0, 0.0672], ["C", 0.3333, 0.3333, 0.0672], ["C", 0.5, 0.6667, 0.0672], ["C", 0.5, 0.1667, 0.0672], ["C", 0.6667, 0.5, 0.0672], ["C", 0.8333, 0.8333, 0.0672], ["C", 0.6667, 1.0, 0.0672], ["C", 0.8333, 0.3333, 0.0672], ["C", 0.0, 0.6667, 0.0672], ["C", 0.0, 0.1667, 0.0672], ["Si", 0.1667, 0.5, 0.1077], ["Si", 0.3333, 0.8333, 0.1077], ["Si", 0.1667, 1.0, 0.1077], ["Si", 0.3333, 0.3333, 0.1077], ["Si", 0.5, 0.6667, 0.1077], ["Si", 0.5, 0.1667, 0.1077], ["Si", 0.6667, 0.5, 0.1077], ["Si", 0.8333, 0.8333, 0.1077], ["Si", 0.6667, 1.0, 0.1077], ["Si", 0.8333, 0.3333, 0.1077], ["Si", 0.0, 0.6667, 0.1077], ["Si", 0.0, 0.1667, 0.1077], ["C", 0.1667, 0.6667, 0.1211], ["C", 0.3333, 0.0, 0.1211], ["C", 0.1667, 0.1667, 0.1211], ["C", 0.3333, 0.5, 0.1211], ["C", 0.5, 0.8333, 0.1211], ["C", 0.5, 0.3333, 0.1211], ["C", 0.6667, 0.6667, 0.1211], ["C", 0.8333, 0.0, 0.1211], ["C", 0.6667, 0.1667, 0.1211], ["C", 0.8333, 0.5, 0.1211], ["C", 0.0, 0.8333, 0.1211], ["C", 0.0, 0.3333, 0.1211], ["Si", 0.1667, 0.6667, 0.1615], ["Si", 0.3333, 0.0, 0.1615], ["Si", 0.1667, 0.1667, 0.1615], ["Si", 0.3333, 0.5, 0.1615], ["Si", 0.5, 0.8333, 0.1615], ["Si", 0.5, 0.3333, 0.1615], ["Si", 0.6667, 0.6667, 0.1615], ["Si", 0.8333, 0.0, 0.1615], ["Si", 0.6667, 0.1667, 0.1615], ["Si", 0.8333, 0.5, 0.1615], ["Si", 0.0, 0.8333, 0.1615], ["Si", 0.0, 0.3333, 0.1615], ["C", 1.0, 0.5, 0.1748], ["C", 0.1667, 0.8333, 0.1748], ["C", 0.0, 0.0, 0.1748], ["C", 0.1667, 0.3333, 0.1748], ["C", 0.3333, 0.6667, 0.1748], ["C", 0.3333, 0.1667, 0.1748], ["C", 0.5, 0.5, 0.1748], ["C", 0.6667, 0.8333, 0.1748], ["C", 0.5, 1.0, 0.1748], ["C", 0.6667, 0.3333, 0.1748], ["C", 0.8333, 0.6667, 0.1748], ["C", 0.8333, 0.1667, 0.1748], ["Si", 1.0, 0.5, 0.2153], ["Si", 0.1667, 0.8333, 0.2153], ["Si", 0.0, 0.0, 0.2153], ["Si", 0.1667, 0.3333, 0.2153], ["Si", 0.3333, 0.6667, 0.2153], ["Si", 0.3333, 0.1667, 0.2153], ["Si", 0.5, 0.5, 0.2153], ["Si", 0.6667, 0.8333, 0.2153], ["Si", 0.5, 1.0, 0.2153], ["Si", 0.6667, 0.3333, 0.2153], ["Si", 0.8333, 0.6667, 0.2153], ["Si", 0.8333, 0.1667, 0.2153], ["C", 0.1667, 0.6667, 0.2288], ["C", 0.3333, 0.0, 0.2288], ["C", 0.1667, 0.1667, 0.2288], ["C", 0.3333, 0.5, 0.2288], ["C", 0.5, 0.8333, 0.2288], ["C", 0.5, 0.3333, 0.2288], ["C", 0.6667, 0.6667, 0.2288], ["C", 0.8333, 0.0, 0.2288], ["C", 0.6667, 0.1667, 0.2288], ["C", 0.8333, 0.5, 0.2288], ["C", 0.0, 0.8333, 0.2288], ["C", 0.0, 0.3333, 0.2288], ["H", 0.1667, 0.6667, 0.2517], ["H", 0.3333, 0.0, 0.2517], ["H", 0.1667, 0.1667, 0.2517], ["H", 0.3333, 0.5, 0.2517], ["H", 0.5, 0.8333, 0.2517], ["H", 0.5, 0.3333, 0.2517], ["H", 0.6667, 0.6667, 0.2517], ["H", 0.8333, 0.0, 0.2517], ["H", 0.6667, 0.1667, 0.2517], ["H", 0.8333, 0.5, 0.2517], ["H", 0.0, 0.8333, 0.2517], ["H", 0.0, 0.3333, 0.2517], ["O", 0.6853, 0.3505, 0.9676], ["O", 0.3835, 0.5494, 0.6626], ["O", 0.501, 0.6688, 0.9775], ["O", 0.8437, 0.1055, 0.8445], ["O", 0.6539, 0.7083, 0.7077], ["O", 0.3974, 0.0441, 0.8457], ["O", 0.5373, 0.0266, 0.9657], ["P", 0.843, 0.7332, 0.8703], ["La", 0.0171, 0.5724, 0.6997], ["O", 0.6619, 0.3488, 0.6202], ["P", 0.9862, 0.2388, 0.854], ["O", 0.2394, 0.0508, 0.6986], ["P", 0.4061, 0.9719, 0.8154], ["O", 0.0328, 0.9988, 0.9651], ["O", 0.3374, 0.7731, 0.7624], ["O", 0.4451, 0.288, 0.8286], ["O", 0.8087, 0.96, 0.6645], ["O", 0.9567, 0.5237, 0.7525], ["O", 0.3788, 0.9993, 0.6634], ["O", 0.8255, 0.6805, 0.6207], ["O", 0.996, 0.2133, 0.8868], ["P", 0.0915, 0.3398, 0.7176], ["O", 0.0045, 0.3348, 0.7907], ["P", 0.9267, 0.2156, 0.7696], ["O", 0.3062, 0.1393, 0.9659], ["O", 0.9972, 0.486, 0.9676], ["O", 0.4486, 0.7554, 0.716], ["O", 0.1789, 0.0031, 0.922], ["P", 0.4616, 0.5724, 0.7853], ["O", 0.38, 0.0559, 0.792], ["P", 0.8252, 0.9879, 0.6339], ["O", 0.0053, 0.8018, 0.7024], ["O", 0.3787, 0.2677, 0.737], ["O", 0.6855, 0.9084, 0.9603], ["O", 0.8379, 0.5872, 0.8684], ["O", 0.9234, 0.4347, 0.6221], ["O", 0.2641, 0.6246, 0.9613], ["P", 0.6814, 0.0464, 0.9511], ["O", 0.3393, 0.665, 0.6205], ["La", 0.2674, 0.1839, 0.7856], ["La", 0.1586, 0.5986, 0.7927], ["O", 0.2065, 0.8657, 0.6212], ["O", 0.6887, 0.8526, 0.6188], ["O", 0.9714, 0.376, 0.8523], ["O", 0.4817, 0.9937, 0.7302], ["O", 0.0871, 0.4656, 0.9209], ["O", 0.1719, 0.864, 0.9658], ["O", 0.0434, 0.2328, 0.7449], ["O", 0.8157, 0.628, 0.9658], ["O", 0.1151, 0.2364, 0.8399], ["O", 0.4811, 0.9963, 0.6178], ["P", 0.7857, 0.3835, 0.6429], ["O", 0.2058, 0.3002, 0.7035], ["O", 0.2893, 0.8161, 0.8191], ["O", 0.7271, 0.3802, 0.7813], ["P", 0.2658, 0.5381, 0.6438], ["O", 0.0918, 0.9584, 0.8043], ["La", 0.534, 0.1791, 0.6993], ["P", 0.1266, 0.4844, 0.9515], ["O", 0.1654, 0.4954, 0.7269], ["O", 0.3624, 0.2002, 0.8792], ["O", 0.9763, 0.8395, 0.8476], ["O", 0.5344, 0.4823, 0.7866], ["O", 0.5475, 0.4784, 0.9611], ["O", 0.2343, 0.7968, 0.7156], ["O", 0.8582, 0.0629, 0.7793], ["P", 0.459, 0.2087, 0.855], ["O", 0.1234, 0.9615, 0.747], ["O", 0.9919, 0.6761, 0.81], ["O", 0.9019, 0.826, 0.8964], ["O", 0.3459, 0.1351, 0.621], ["O", 0.1896, 0.3932, 0.6234], ["P", 0.9764, 0.8101, 0.8132], ["O", 0.4625, 0.3615, 0.6875], ["O", 0.9667, 0.9983, 0.6207], ["O", 0.5574, 0.9959, 0.8134], ["La", 0.7077, 0.9015, 0.8186], ["O", 0.8253, 0.1241, 0.6205], ["P", 0.527, 0.6722, 0.7258], ["O", 0.6221, 0.2829, 0.8618], ["La", 0.1043, 0.0683, 0.8805], ["O", 0.6928, 0.0917, 0.9208], ["O", 0.8153, 0.2442, 0.7523], ["La", 0.6975, 0.4887, 0.8221], ["O", 0.552, 0.6918, 0.7586], ["P", 0.1317, 0.9296, 0.7164], ["P", 0.1721, 0.0005, 0.9533], ["O", 0.3023, 0.4762, 0.7786], ["O", 0.1445, 0.3564, 0.9649], ["P", 0.8044, 0.3916, 0.7538], ["O", 0.8103, 0.508, 0.6625], ["O", 0.7165, 0.4704, 0.9214], ["O", 0.8165, 0.173, 0.9671], ["O", 0.8233, 0.7621, 0.8026], ["La", 0.8363, 0.3509, 0.8947], ["P", 0.351, 0.9986, 0.6328], ["P", 0.371, 0.8344, 0.7329], ["O", 0.7341, 0.2493, 0.6603], ["La", 0.6497, 0.625, 0.6572], ["O", 0.4134, 0.5081, 0.7234], ["P", 0.6897, 0.4838, 0.952], ["P", 0.3679, 0.3525, 0.7124], ["O", 0.7272, 0.3819, 0.7257], ["O", 0.9698, 0.3047, 0.6978], ["O", 0.1503, 0.5537, 0.6588], ["O", 0.7089, 0.7231, 0.8565], ["O", 0.5093, 0.5045, 0.6194], ["O", 0.4864, 0.673, 0.8098]]}, "definitions": "The barrier for holes is the channel's valence edge less the insulator's, and that for electrons is the insulator's conduction edge less the channel's. By our own rule, the glass's valence edge passes over one filled level for every 20 anions, which in oxides usually puts it 0.2 to 0.7 eV under the highest, and with nitrogen can put it further. Its conduction edge passes over up to as many empty levels that are spread over fewer than ten atoms.", "run_times": ["r²SCAN and HSE06 on the channel's crystal (8 atoms): 8 s on 16 vCPUs (Intel Xeon).", "melt, quench and vibrations of the glass with PET-MAD, 6 runs (109 atoms): 2,513 to 5,210 s each on 4 vCPUs (AMD EPYC).", "r²SCAN relaxation of the glass in the DFT code, 6 runs (109 atoms): 321 to 1,168 s each on 16 vCPUs (AMD EPYC, Intel Xeon).", "levels of the glass in the DFT code, once with HSE06 and twice with dielectric-dependent PBE0, 6 runs (109 atoms): 305 to 1,242 s each on 16 vCPUs (AMD EPYC, Intel Xeon).", "melt and quench of the insulator on the channel with PET-MAD, 10 runs (276 atoms): 651 to 3,178 s each on 16 vCPUs (AMD EPYC, Intel Xeon).", "r²SCAN relaxation of the stack in the DFT code, 10 runs (372 atoms): 273 to 530 s each on 16 vCPUs (AMD EPYC, Intel Xeon)."]}